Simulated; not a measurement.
{"formula": "Ba3ScNp2O9", "space_group": "Cm", "property": "orbital make-up of the electronic states", "method": {"name": "r²SCAN+U (U = 1 eV on Np), with Löwdin's projections of the states", "program": "dft", "known_error": "We haven't tested it with a U on an f shell, and without a U another choice of orbitals often changes a share by 10 to 60% of itself, and typically moves a centre by 0.1 eV, or by 0.3 for an early metal's d and 0.7 for a metal's p."}, "notes": ["The DFT code projects the states on free atoms' orbitals, made orthogonal by Löwdin's method, and our own script averages over energy, so counts and shares are approximate.", "A shell's centre is the mean energy of the middle 80% of its filled states, over all its element's atoms, and its marks are the means around their 10% and 90% points. Its count includes its share of the bonds, so a formally empty shell has one too.", "What a shell has below the lowest energy that is counted, as in the 2s bands of N, O and F, is left out, so its count can be short.", "Energies are from the valence-band top, and states are counted down to −12 eV, or −17 for Ba 5p. A shell may have gaps between its marks, so its centre is a mean and needn't be a level. Weight in a distant band can pull a mark far out, and the centre too.", "The U lowers the filled states of the shell that it acts on and raises the empty ones, so these figures depend on its size.", "In reality the 5f states of Np are much changed by spin–orbit coupling and by correlation, which are left out, so their figures are only a rough guide.", "The shares of the highest filled and the lowest empty state are means over any states that are degenerate with them. Those within 0.3 eV can differ, since a flatter band nearby can outweigh that state.", "The rest of the states lies in shells that aren't named, such as most elements' outer s, or in no orbital, as between the atoms. Most metals' empty p shells aren't projected on, so their neighbours' counts and shares take in part of that weight.", "The empty d shell of Ba is projected on for the shares, and not for the counts.", "The d shells of Ba, Sc and Np are wide enough to take in part of the neighbours' states, so their weight in the filled states can be too high.", "These states are calculated without spin–orbit coupling, which would split Ba 5p.", "The remaining notes are on the crystal's structure and ground state.", "The ground state's moments on neptunium are the spins alone, without the orbital moments that spin–orbit coupling brings. The real moments on neptunium, and their order, may be quite different, or they may vanish.", "With spin–orbit coupling a gap in r²SCAN+U is usually too narrow, so it needn't be nearer the real one than the gap without.", "r²SCAN+U can choose the wrong magnetic order, or give one to a crystal that really has none.", "With a U, an order of the f orbitals can distort a crystal far more than it really does."], "caution": "The crystal's structure or ground state is in some doubt; see the notes after the results.", "values": {"filled_shells": {"Ba 5p": {"electrons_per_atom": 5.9, "centre_eV": -12.62, "lower_mark_eV": -12.8, "upper_mark_eV": -12.1}, "Sc 3d": {"electrons_per_atom": 1.2, "centre_eV": -3.58, "lower_mark_eV": -4.7, "upper_mark_eV": -2.4}, "Np 6d": {"electrons_per_atom": 1.6, "centre_eV": -4.19, "lower_mark_eV": -5.0, "upper_mark_eV": -3.1}, "Np 5f": {"electrons_per_atom": 3.7, "centre_eV": -1.49, "lower_mark_eV": -3.7, "upper_mark_eV": -0.1}, "O 2p": {"electrons_per_atom": 4.9, "centre_eV": -3.23, "lower_mark_eV": -4.6, "upper_mark_eV": -2.0}}, "shares_within_0.3_eV_of_the_valence_band_top_percent": {"Np 5f": 82, "O 2p": 14, "Ba 5d": 1, "Sc 3d": 1, "Np 6d": 1, "the rest": 1}, "shares_within_0.3_eV_of_the_conduction_band_bottom_percent": {"Np 5f": 81, "O 2p": 12, "Ba 5d": 1, "Sc 3d": 1, "Np 6d": 1, "the rest": 3}, "shares_of_the_highest_filled_state_percent": {"Np 5f": 77, "O 2p": 21, "Ba 5d": 1, "the rest": 1}, "shares_of_the_lowest_empty_state_percent": {"Np 5f": 88, "O 2p": 6, "Sc 3d": 2, "Ba 5d": 2, "Np 6d": 2, "the rest": 1}}, "structure": {"cell": {"a": 10.553, "b": 6.076, "c": 7.491, "beta": 90.41}, "sites": [["Ba", "2a", 0, 0, 0], ["Ba", "2a", 0.3306, 0, 0.3097], ["Ba", "2a", 0.6643, 0, 0.655], ["Sc", "2a", 0.6637, 0, 0.1571], ["Np", "2a", 0.0009, 0, 0.4801], ["Np", "2a", 0.3328, 0, 0.8293], ["O", "2a", 0.1872, 0, 0.6349], ["O", "2a", 0.4855, 0, 0.006], ["O", "2a", 0.8268, 0, 0.3141], ["O", "4b", 0.0829, 0.2549, 0.3129], ["O", "4b", 0.2354, 0.2514, 0.9783], ["O", "4b", 0.432, 0.2459, 0.6744]], "relaxed_in": "r²SCAN+U (U = 1 eV on Np)", "starting_structure": "a calculated one from the Alexandria database"}, "ground_state": {"method": "r²SCAN+U", "program": "dft", "energy_above_hull_meV_per_atom": 23, "magnetic_order": "antiferromagnetic"}, "notes_on_the_results": {"notes": ["The highest energy at which Ba 5p holds most of the states is −12.36 eV, and the next band begins 7.10 eV above that.", "The remaining notes are on the crystal's structure and ground state.", "The crystal's relaxation began in space group P-3m1 with 15 atoms in the primitive cell, and didn't keep that symmetry.", "The electrons with a U may settle in several states, and this is the lowest that a search found in this cell."]}, "run_times": {"this_property": ["r²SCAN+U single point with density of states, 2 runs (30 atoms, 5×5×5 k-mesh, 11×11×11 k-mesh for the density of states, spin-polarised): 14 to 17 min each on 16 vCPUs (Intel Xeon).", "Of these, the runs added for the analysis of the shells (methods run: r²SCAN+U) used 3.8 vCPU-hours.", "Of these, the runs added for the analysis of the band edges (methods run: r²SCAN+U) used 4.6 vCPU-hours.", "A calculation may also rest on runs that weren't added for it."]}}